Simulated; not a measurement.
{"material": "amorphous SiO₂/largely crystalline HfO₂ with an oxide layer of 50% Ga and 50% Sc, at 3.6×10¹⁴ cations/cm²", "family": "thinner and thicker dipole layers between amorphous silica and largely crystalline hafnia", "design": {"dopant": "Sc", "codopant": "Ga", "share": 50, "cations": 4}, "added_cations_1e14_per_cm2": {"Ga": 1.81, "Sc": 1.81}, "method": "Learned potentials made this structure. NEP89 quenched the two films, and PET-MAD relaxed them, and then, with every mass set to 25 u, melted the middle of the stack at 5000 K, held it at 3200 K for 4.5 ps, cooled it to 1400 K in 9 ps and then to 100 K, and relaxed it. r²SCAN at 500 eV (PAW, Γ point, dipole correction) then relaxed it for up to 12 steps, towards 0.12 eV/Å. Atoms tagged 0 stayed where the potentials put them, and those tagged 2 moved as one body. The undoped stacks' and crystalline oxides' values were calculated beforehand in the DFT code, with the same PAW files. A threshold shift is the vacuum step of a blank, which is the same stack with a layer of HfO₂, less this stack's. The blank's layer has as many cations as this one. What HSE06 adds to the blank is taken from a blank with eight. No cell was tested for whether bonds still join the silica to the hafnia.", "check_against_measurements": "At this dose the method failed its check. With La, Al and Y, mean shifts from the blank were 0.165 V off, where predicting no shift gives 0.166, though the three came out in the measured order. From the stack with no layer, which wasn't the check's zero, they were 0.05 V off. The measured values were interpolated or scaled from other doses, and the other elements and quantities are unchecked at this one. No measured shift was compared for Ga. Measured with Sc alone, in other stacks: −0.05 V for a whole film of its oxide, with fixed charge taken out (Adachi et al., ECS Transactions 11(4), 157, 2007).", "limits": "There is no silicon channel, gate metal or fixed charge, and the layer was put at the interface by hand. The potentials have no explicit long-range electrostatics. PET-MAD's energies favour large dipoles more than r²SCAN's do, so it probably exaggerates differences between layers. The slab's free faces can set its gap. The melt's height is fixed by an assumed volume for each oxide, which the added thickness mostly repeats.", "note": "This is one small glass. Its step scatters from glass to glass by 0.6 to 1.2 V, depending on the layer, so only the mean of many is a prediction. A state's shares are as the DFT code divides it among the atoms, and another division would give other shares.", "zero_of_the_shifts": "The blank only adds HfO₂ to HfO₂, which should shift nothing, yet its vacuum step lies 0.21 ± 0.05 V from that of the stack with no layer, for an unknown cause. So the zero of these shifts is unsure by about that much, and those from the blank were mostly more negative than the measured ones. This layer's mean shift is negative from the blank and positive from the stack with no layer, so the calculation doesn't show which way it moves a threshold.", "threshold_shift_of_all_cells_V": {"mean": -0.055, "standard_error": 0.077, "cells": 127, "mean_from_the_stack_with_no_layer": 0.153}, "r2SCAN": {"vacuum_step_hafnia_less_silica_eV": -1.485, "slab_gap_eV": 4.153, "highest_filled_state_shares": {"O": 0.94, "Si": 0.0, "Hf": 0.01, "Sc": 0.0, "Ga": 0.05}, "lowest_empty_state_shares": {"O": 0.41, "Si": 0.0, "Hf": 0.58, "Sc": 0.01, "Ga": 0.0}, "threshold_shift_V": 0.486, "largest_force_left_eV_per_angstrom": 0.247, "dopants": {"Ga": {"effective_coordination_number": 3.52, "oxygen_bond_angstrom": 1.822, "share_of_its_oxygens_on_Si": 0.33, "share_of_its_oxygens_on_Hf": 0.5}, "Sc": {"effective_coordination_number": 4.12, "oxygen_bond_angstrom": 2.032, "share_of_its_oxygens_on_Si": 0.57, "share_of_its_oxygens_on_Hf": 0.57}}, "Si_O_Si_bridges": 42, "oxygens_on_one_Si": 12, "O_O_bonds": 0}, "structure_from_the_learned_potentials": {"cell_angstrom": [10.5, 10.5, 28.0], "elements": "O O Si O O O O Si Si O O Si O O O Si O O Si Si Si O O Si O O O Si O O Si Si O O O O O Si Si O O O Si Si O O Si O O Si O O O O O O O O O Si O Si Si O O O O Si Si O O Si O Hf O Hf O Hf Hf O O Hf Hf O O O O Hf O O O O O O O Hf O Hf O Hf O Hf O O Hf O O Hf O O O Hf O Hf O O O O O Hf O O O Hf O O O O Hf Hf O Hf Hf Hf O O O Hf O O O O O Hf Sc Ga O O O Sc Ga O O O", "tags": "0111010001010011100100100000110011000100101011101110101000011010111101111122111211212222112221121111121221112222222211111211121212211212222112221111111111", "positions_angstrom": [[2.293, 9.936, 7.403], [6.911, 10.32, 10.759], [6.774, 7.628, 14.008], [2.58, 5.994, 10.612], [10.026, 10.475, 7.608], [6.144, 5.507, 11.018], [7.614, 9.796, 6.3], [3.198, 8.731, 6.809], [0.568, 2.601, 8.876], [4.08, 1.623, 12.756], [9.346, 1.275, 5.512], [3.757, 0.348, 11.816], [1.461, 1.271, 8.884], [9.196, 4.045, 5.643], [5.281, 3.933, 13.038], [6.385, 6.696, 9.911], [7.712, 8.052, 15.233], [6.15, 9.936, 8.455], [1.002, 10.329, 8.303], [5.643, 5.443, 12.574], [3.392, 6.002, 7.685], [3.493, 7.612, 7.962], [6.76, 6.045, 13.609], [0.441, 7.893, 6.009], [5.853, 1.203, 6.494], [0.282, 7.858, 7.65], [1.754, 5.787, 7.752], [6.083, 5.442, 6.951], [7.755, 7.6, 10.231], [4.464, 0.501, 10.368], [0.398, 6.431, 8.461], [9.341, 2.633, 6.432], [5.448, 7.972, 10.44], [3.478, 3.627, 11.196], [2.081, 8.043, 5.737], [0.166, 2.857, 7.334], [4.703, 9.292, 6.327], [2.86, 4.505, 9.992], [6.062, 10.117, 6.839], [10.09, 9.16, 5.427], [3.149, 7.094, 18.285], [6.029, 2.026, 8.954], [9.947, 7.749, 16.57], [9.2, 10.286, 6.203], [0.938, 9.379, 9.599], [1.489, 3.794, 9.484], [0.985, 9.756, 11.156], [9.614, 5.577, 7.865], [0.556, 2.376, 12.315], [3.829, 3.226, 12.746], [9.847, 2.309, 9.928], [6.267, 6.156, 8.394], [2.737, 3.52, 13.923], [4.55, 5.86, 6.484], [2.166, 0.26, 11.595], [10.116, 6.56, 5.497], [7.469, 5.895, 6.177], [5.995, 3.833, 6.955], [8.076, 2.392, 7.412], [5.906, 0.522, 9.645], [4.293, 6.33, 12.814], [9.087, 5.544, 6.288], [9.834, 1.745, 11.474], [3.85, 4.76, 8.655], [1.418, 8.289, 11.81], [10.141, 9.073, 15.698], [5.352, 8.0, 14.805], [1.275, 6.678, 11.347], [6.465, 2.39, 7.437], [8.435, 2.193, 12.16], [0.246, 6.583, 10.06], [6.819, 8.717, 11.048], [6.401, 4.6, 18.912], [6.452, 8.676, 16.828], [4.675, 0.541, 20.563], [8.167, 1.803, 22.142], [1.85, 5.037, 16.652], [1.339, 5.909, 18.363], [2.942, 3.288, 17.184], [6.413, 2.954, 22.571], [7.76, 10.221, 16.729], [8.167, 0.514, 18.507], [9.913, 4.389, 21.04], [7.535, 0.046, 13.977], [4.674, 5.791, 20.558], [9.92, 0.512, 22.516], [1.163, 0.546, 20.559], [4.669, 7.05, 22.139], [10.498, 3.918, 14.769], [8.67, 7.591, 17.609], [9.922, 8.204, 22.569], [8.17, 8.519, 20.756], [4.672, 8.518, 20.751], [6.387, 9.766, 18.851], [8.111, 4.386, 17.023], [4.668, 1.803, 22.142], [6.522, 1.839, 18.389], [4.681, 5.827, 18.461], [9.553, 1.908, 17.971], [6.281, 3.24, 17.005], [1.62, 10.375, 16.792], [1.164, 1.804, 22.141], [2.522, 7.77, 15.25], [1.164, 3.27, 20.749], [1.166, 7.054, 22.136], [2.968, 9.826, 18.929], [10.099, 6.41, 15.713], [9.504, 3.02, 16.242], [6.423, 0.513, 22.514], [4.667, 3.265, 20.747], [2.916, 5.761, 22.501], [9.92, 9.641, 21.042], [8.162, 5.796, 20.559], [2.915, 4.384, 21.037], [8.164, 3.269, 20.751], [1.158, 5.794, 20.556], [1.038, 6.013, 12.779], [2.924, 4.548, 18.91], [6.212, 6.988, 17.889], [2.631, 8.742, 17.087], [4.701, 4.567, 16.888], [2.917, 8.201, 22.567], [2.85, 1.872, 18.643], [4.584, 0.605, 18.373], [9.991, 5.08, 18.811], [6.418, 5.761, 22.515], [0.783, 7.72, 17.603], [6.417, 8.203, 22.573], [3.683, 7.954, 13.676], [6.422, 9.636, 21.045], [8.175, 0.546, 20.56], [1.006, 0.895, 18.306], [8.113, 5.81, 18.406], [6.416, 4.388, 21.042], [1.15, 2.467, 16.709], [9.914, 2.955, 22.569], [2.917, 0.512, 22.509], [8.168, 7.051, 22.143], [2.916, 2.953, 22.567], [4.601, 9.557, 16.916], [9.942, 10.057, 18.937], [1.169, 8.521, 20.745], [9.913, 5.762, 22.511], [2.92, 9.637, 21.042], [1.064, 5.617, 14.739], [7.965, 1.764, 13.835], [10.118, 0.078, 11.527], [6.959, 8.42, 12.624], [4.557, 2.022, 16.776], [1.046, 2.362, 14.12], [8.802, 10.085, 15.14], [4.148, 9.539, 12.657], [7.48, 2.661, 15.425], [9.706, 1.408, 14.928]]}, "structure_after_r2SCAN": {"cell_angstrom": [10.5, 10.5, 28.0], "elements": "O O Si O O O O Si Si O O Si O O O Si O O Si Si Si O O Si O O O Si O O Si Si O O O O O Si Si O O O Si Si O O Si O O Si O O O O O O O O O Si O Si Si O O O O Si Si O O Si O Hf O Hf O Hf Hf O O Hf Hf O O O O Hf O O O O O O O Hf O Hf O Hf O Hf O O Hf O O Hf O O O Hf O Hf O O O O O Hf O O O Hf O O O O Hf Hf O Hf Hf Hf O O O Hf O O O O O Hf Sc Ga O O O Sc Ga O O O", "tags": "0111010001010011100100100000110011000100101011101110101000011010111101111122111211212222112221121111121221112222222211111211121212211212222112221111111111", "positions_angstrom": [[2.293, 9.936, 7.403], [6.977, 10.317, 10.738], [7.232, 7.424, 13.86], [2.599, 6.016, 10.581], [10.026, 10.475, 7.608], [6.449, 5.433, 10.91], [7.614, 9.796, 6.3], [3.198, 8.731, 6.809], [0.568, 2.601, 8.876], [3.903, 1.668, 12.788], [9.346, 1.275, 5.512], [3.809, 0.344, 11.837], [1.461, 1.271, 8.884], [9.196, 4.045, 5.643], [5.521, 3.786, 12.858], [6.531, 6.689, 9.871], [8.223, 7.788, 15.044], [6.15, 9.936, 8.455], [1.002, 10.329, 8.303], [5.958, 5.302, 12.451], [3.392, 6.002, 7.685], [3.493, 7.612, 7.962], [7.12, 5.845, 13.465], [0.441, 7.893, 6.009], [5.853, 1.203, 6.494], [0.282, 7.858, 7.65], [1.754, 5.787, 7.752], [6.083, 5.442, 6.951], [7.872, 7.662, 10.029], [4.524, 0.559, 10.412], [0.398, 6.431, 8.461], [9.341, 2.633, 6.432], [5.581, 7.914, 10.501], [3.591, 3.661, 11.124], [2.081, 8.043, 5.737], [0.166, 2.857, 7.334], [4.703, 9.292, 6.327], [2.864, 4.519, 9.97], [6.062, 10.117, 6.839], [10.09, 9.16, 5.427], [3.642, 7.056, 17.902], [6.029, 2.026, 8.954], [10.495, 7.717, 16.462], [9.2, 10.286, 6.203], [0.968, 9.363, 9.582], [1.495, 3.788, 9.496], [1.011, 9.701, 11.143], [9.614, 5.577, 7.865], [0.76, 2.379, 12.137], [3.98, 3.294, 12.65], [9.833, 2.306, 9.879], [6.267, 6.156, 8.394], [2.97, 3.73, 13.846], [4.55, 5.86, 6.484], [2.242, 0.114, 11.632], [10.116, 6.56, 5.497], [7.469, 5.895, 6.177], [5.995, 3.833, 6.955], [8.076, 2.392, 7.412], [5.946, 0.528, 9.648], [4.622, 6.199, 12.709], [9.087, 5.544, 6.288], [9.959, 1.759, 11.416], [3.85, 4.76, 8.655], [1.335, 8.232, 11.783], [10.67, 8.781, 15.277], [5.843, 7.872, 14.685], [1.264, 6.652, 11.306], [6.465, 2.39, 7.437], [8.586, 2.219, 12.124], [0.223, 6.544, 10.047], [6.984, 8.706, 10.97], [6.904, 4.566, 18.57], [6.973, 8.634, 16.561], [5.183, 0.541, 20.212], [8.675, 1.803, 21.791], [2.465, 4.982, 16.311], [1.773, 5.885, 17.933], [3.448, 3.252, 16.837], [6.921, 2.954, 22.22], [8.375, 10.116, 16.429], [8.684, 0.495, 18.18], [10.421, 4.388, 20.689], [8.009, -0.182, 13.793], [5.183, 5.791, 20.206], [10.428, 0.512, 22.165], [1.672, 0.546, 20.208], [5.177, 7.05, 21.788], [10.867, 3.839, 14.521], [9.177, 7.638, 17.44], [10.431, 8.204, 22.218], [8.679, 8.519, 20.405], [5.18, 8.518, 20.4], [6.909, 9.736, 18.51], [8.561, 4.385, 16.669], [5.176, 1.803, 21.791], [7.002, 1.792, 18.108], [5.154, 5.812, 18.119], [10.055, 1.92, 17.725], [6.752, 3.241, 16.775], [2.064, 10.35, 16.438], [1.673, 1.804, 21.79], [2.969, 7.7, 15.013], [1.672, 3.27, 20.398], [1.674, 7.054, 21.785], [3.457, 9.83, 18.589], [10.78, 6.176, 16.027], [9.919, 2.98, 15.996], [6.932, 0.513, 22.163], [5.175, 3.265, 20.396], [3.425, 5.761, 22.15], [10.428, 9.64, 20.692], [8.671, 5.796, 20.208], [3.424, 4.384, 20.686], [8.673, 3.269, 20.4], [1.667, 5.794, 20.205], [1.021, 5.898, 12.672], [3.41, 4.528, 18.561], [6.725, 6.944, 17.594], [3.135, 8.756, 16.815], [5.197, 4.55, 16.553], [3.425, 8.201, 22.216], [3.361, 1.847, 18.305], [5.104, 0.602, 18.031], [10.481, 4.966, 18.512], [6.926, 5.761, 22.164], [1.312, 7.85, 17.489], [6.925, 8.203, 22.222], [4.201, 7.896, 13.561], [6.931, 9.636, 20.694], [8.683, 0.546, 20.209], [1.513, 0.89, 17.972], [8.632, 5.789, 18.068], [6.924, 4.388, 20.69], [1.63, 2.437, 16.384], [10.423, 2.955, 22.218], [3.425, 0.512, 22.158], [8.677, 7.051, 21.792], [3.424, 2.952, 22.216], [5.11, 9.556, 16.607], [10.455, 10.054, 18.589], [1.678, 8.52, 20.394], [10.422, 5.762, 22.16], [3.428, 9.636, 20.691], [1.517, 5.441, 14.522], [8.255, 1.571, 13.732], [10.189, 0.09, 11.501], [7.272, 8.264, 12.492], [5.072, 1.997, 16.449], [1.428, 2.245, 13.9], [9.408, 9.961, 14.859], [4.402, 9.618, 12.676], [7.914, 2.528, 15.259], [10.156, 1.3, 14.708]]}, "run_times": ["melt and quench of 2 cells with the learned potential PET-MAD, 64 runs (154 atoms): 1,962 to 5,348 s each on 4 vCPUs (AMD EPYC, Intel Xeon).", "r²SCAN relaxation, 128 runs (154 atoms): 89 to 797 s each on 16 vCPUs (AMD EPYC, Intel Xeon).", "HSE06 single point, 4 runs (154 atoms): 390 to 873 s each on 16 vCPUs (AMD EPYC, Intel Xeon)."]}